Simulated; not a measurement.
{"formula": "Ba3NpTi2O9", "space_group": "P-3m1", "property": "electric field gradients and quadrupole couplings", "method": {"name": "r²SCAN+U (U = 1 eV on Np and 1.4 eV on Ti)", "program": "dft", "known_error": "In our tests on 74 crystals, none a known magnet or with a U, 83 quadrupole couplings lay typically 10% from the measured ones, but small ones can be far off, and in four salts with nearly degenerate d orbitals Fe's Mössbauer splittings were mostly 1.6 to 3 times too large."}, "notes": ["The gradients are for atoms at rest. Vzz is the tensor's principal value of largest size. A coupling is the size of eQVzz/h, for the isotope's tabulated quadrupole moment Q (Stone, IAEA, INDC(NDS)-0833, 2021). A site's number counts its element's sites in the structure's order.", "Spin–orbit coupling is left out, which can move the gradients at and beside Np. In our tests it moved some heavy elements' by next to nothing, and Bi's in Bi₂Se₃ by over half.", "The gradients are those of the magnetic state, whose order, uneven filling of the orbitals or slight distortion can give a site a gradient or an asymmetry that the structure's symmetry forbids. Where it makes a site's atoms differ, the largest is given. An NQR line leaves out the hyperfine field of that order, which would split it.", "The remaining notes are on the crystal's structure and ground state.", "The ground state's moments on neptunium are the spins alone, without the orbital moments that spin–orbit coupling brings. The real moments on neptunium, and their order, may be quite different, or they may vanish.", "With spin–orbit coupling a gap in r²SCAN+U is usually too narrow, so it needn't be nearer the real one than the gap without.", "r²SCAN+U can choose the wrong magnetic order, or give one to a crystal that really has none."], "caution": "The crystal's structure or ground state is in some doubt; see the notes after the results.", "values": {"sites": {"Ba1": {"Vzz_1e21_V_per_m2": 3.81, "asymmetry": 0.0, "isotope": "137Ba", "quadrupole_coupling_size_MHz": 21.8, "highest_NQR_line_MHz": 10.9}, "Ba2": {"Vzz_1e21_V_per_m2": -0.165, "asymmetry": 0.0, "isotope": "137Ba", "quadrupole_coupling_size_MHz": 0.939, "highest_NQR_line_MHz": 0.469}, "Np": {"Vzz_1e21_V_per_m2": null}, "Ti": {"Vzz_1e21_V_per_m2": 0.25, "asymmetry": 0.0, "Vzz_axis": "along c", "isotope": "49Ti", "quadrupole_coupling_size_MHz": 1.52, "highest_NQR_line_MHz": 0.326}, "O1": {"Vzz_1e21_V_per_m2": 2.68, "asymmetry": 0.14, "isotope": "17O", "quadrupole_coupling_size_MHz": 1.66, "highest_NQR_line_MHz": 0.495}, "O2": {"Vzz_1e21_V_per_m2": 1.23, "asymmetry": 0.14, "isotope": "17O", "quadrupole_coupling_size_MHz": 0.763, "highest_NQR_line_MHz": 0.228}}}, "structure": {"cell": {"a": 5.833, "c": 7.216}, "sites": [["Ba", "1a", 0, 0, 0], ["Ba", "2d", "1/3", "2/3", 0.317], ["Np", "1b", 0, 0, 0.5], ["Ti", "2d", "1/3", "2/3", 0.8412], ["O", "3e", 0.5, 0, 0], ["O", "6i", 0.1762, 0.8238, 0.6831]], "relaxed_in": "r²SCAN+U (U = 1 eV on Np and 1.4 eV on Ti)", "starting_structure": "a calculated one from the Alexandria database"}, "ground_state": {"method": "r²SCAN+U", "program": "dft", "energy_above_hull_meV_per_atom": 18, "magnetic_order": "antiferromagnetic"}, "notes_on_the_results": {"notes": ["In 10²¹ V/m², Vzz comes out as −15.1 (asymmetry 0.00) at Np. That isn't given as a value, since the f shell may be partly filled, and this calculation can't be relied on for which of its orbitals are filled.", "The remaining notes are on the crystal's structure and ground state.", "The electrons with a U may settle in several states, and this is the lowest that a search found in this cell."]}, "run_times": {"this_property": ["r²SCAN+U single point with electric field gradients (30 atoms, 144 k-points, spin-polarised): 89 s on 16 vCPUs (Intel Xeon)."]}}